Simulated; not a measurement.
{"formula": "CuAl2O4", "space_group": "Fd-3m", "property": "relaxed structure and ground state", "method": {"name": "revPBE+D3", "program": "dft", "in_general": "The crystal is relaxed with density functional theory in a plane-wave PAW code, using revPBE+D3, with spin. That is revPBE, a GGA functional, with the D3(BJ) correction for dispersion forces. DFT starts from a learned potential's guess (PET-MAD or PET-OMat) where that lies near the starting structure, and from the starting structure too where the guess goes far. A few collinear magnetic orders are tried wherever a moment survives, and the relaxation keeps the starting symmetry unless such an order lowers it. All this is at 0 K, for perfectly ordered crystals, without zero-point energy, spin–orbit coupling or a Hubbard U.", "caveats": ["The ground state's runs didn't search the filling of the open d or f shell, so a state of lower energy, perhaps with a gap, may have been missed.", "It is calculated as a normal spinel, with all the Cu on the tetrahedral sites. Real samples are partly inverted."]}, "structure": {"origin_choice": 2, "cell": {"a": 8.104}, "sites": [["Cu", "8a", 0.125, 0.125, 0.125], ["Al", "16d", 0.5, 0.5, 0.5], ["O", "32e", 0.2643, 0.2643, 0.2643]], "relaxed_in": "revPBE+D3", "starting_structure": "a calculated one from the Materials Project", "before_relaxation": {"space_group": "Fd-3m", "origin_choice": 2, "cell": {"a": 8.062}, "sites": [["Cu", "8a", 0.125, 0.125, 0.125], ["Al", "16d", 0.5, 0.5, 0.5], ["O", "32e", 0.2645, 0.2645, 0.2645]]}}, "values": {"volume_Å3_per_atom": 9.5, "density_g_per_cm3": 4.53, "formation_energy_eV_per_atom": -2.17, "band_gap_eV": 0.0, "magnetic_order": "ferromagnetic", "net_spin_moment_μB_per_formula_unit": 1.0, "largest_atomic_spin_moment_μB": 0.63}, "notes_on_the_results": {"notes": ["Relaxed CuAl₂O₄: space group Fd-3m, 14 atoms in the primitive cell, 9.50 Å³ per atom, 4.53 g/cm³", "Neighbours: Cu has 4 O at 1.95 Å [CuO₄ tetrahedron]. Al has 6 O at 1.92 Å [AlO₆ octahedron, angles 83 to 97°]. O has 3 Al at 1.92 Å and 1 Cu at 1.95 Å. The shortest Al–Al distance is 2.87 Å, Cu–Al 3.36 Å and Cu–Cu 3.51 Å.", "Formation energy: −2.170 eV per atom, from fcc Cu (space group Fm-3m), fcc Al (space group Fm-3m) and O₂ molecules.", "Magnetism: ferromagnetic, with a net moment of 1.00 μB per formula unit (μ₀M = 0.175 T). The moments within atomic spheres, whose radii are about 0.4 of each atom's shortest bond and so grow with it, are Cu 0.63, O 0.08 μB.", "This is the lowest state found from 15 collinear starts. On the structure relaxed from parallel spins, rougher runs with fewer k-points give the states these energies in meV per Cu, by the share of Cu–Cu pairs that are opposed: parallel, 0; all at 3.51 Å and all at 6.72 Å, +18.5; 1/4 at 3.51 Å and 7/12 at 6.72 Å, +29; 1/4 at 3.51 Å and 3/4 at 6.72 Å, +34. With the full k-points, and relaxed only where that promised a gain, the best other state lies 21 meV per Cu higher. The list leaves out further states, from +43 up.", "Band gap (revPBE+D3): none, so it is a metal. The density of states at the Fermi level, averaged over about 0.1 eV, is 0.72 per eV per atom. Its spin polarisation is 100%, in favour of the minority spin. It is a half-metal: the majority spin has a gap of 3.70 eV, with the Fermi level 0.24 eV above the gap's lower edge."]}, "run_times": {"this_calculation": ["revPBE+D3 single point, 18 runs: from 4 s (14 atoms, 5×5×5 k-mesh, spin-polarised, light settings) to 36 s (14 atoms, 9×9×9 k-mesh, spin-polarised) on 4 vCPUs, summing to 4.5 min.", "revPBE+D3 single point (56 atoms, 32 k-points, spin-polarised, light settings): 19 s on 16 vCPUs (AMD EPYC).", "revPBE+D3 relaxation (14 atoms, 7×7×7 k-mesh, spin-polarised, 5 steps): 10 s on 16 vCPUs (Intel Xeon).", "revPBE+D3 single point with band energies (14 atoms, 9×9×9 k-mesh, bands at 72 k-points, spin-polarised): 6 s on 16 vCPUs (AMD EPYC).", "revPBE+D3 single point with band energies (14 atoms, 9×9×9 k-mesh, bands at 9 k-points, spin-polarised): 20 s on 4 vCPUs (Intel Xeon).", "s-dftd3, D3 dispersion energies at several volumes (14 atoms): 1 s on 4 vCPUs (AMD EPYC).", "Together these used 29 vCPU-minutes."]}}